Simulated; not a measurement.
{"formula": "KLaAu2Bi2", "space_group": "P-3m1", "property": "band gap", "method": {"name": "HSE06, without phonons or spin–orbit coupling, but for the values that name the coupling", "program": "dft", "known_error": "In our tests HSE06 closed several narrow gaps, of up to 0.3 eV, and an optical one of 0.75 eV. A zero can also be false where the real crystal has a lower symmetry."}, "structure": {"cell": {"a": 4.783, "c": 9.245}, "sites": [["K", "1a", 0, 0, 0], ["La", "1b", 0, 0, 0.5], ["Au", "2d", "1/3", "2/3", 0.311], ["Bi", "2d", "1/3", "2/3", 0.7434]], "relaxed_in": "r²SCAN+rVV10", "starting_structure": "a guess, made by putting other elements into another crystal's structure, and relaxing or resizing it with learned potentials"}, "values": {"band_gap_eV": 0.0, "band_gap_with_spin_orbit_eV": 0.0}, "ground_state": {"method": "r²SCAN+rVV10", "program": "dft", "energy_above_hull_meV_per_atom": 11, "band_gap_eV": 0.0, "band_gap_with_spin_orbit_eV": 0.0, "magnetic_order": "none"}, "notes_on_the_results": {"notes": ["The valence and conduction bands overlap, by at least 0.60 eV.", "When HSE06 is made self-consistent with spin–orbit coupling, any gap is still under 0.05 eV."]}, "run_times": {"this_property": ["HSE06 single point with band energies (6 atoms, 108 k-points, bands at 6 k-points): 45 s on 16 vCPUs (Intel Xeon).", "HSE06+SOC single point with band energies (6 atoms, 108 k-points, bands at 3 k-points): 5.6 min on 16 vCPUs (Intel Xeon).", "Together these used 1.7 vCPU-hours."]}}